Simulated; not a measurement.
{"formula": "Li4AlCr3O8", "space_group": "P2/m", "property": "relaxed structure and formation energy", "method": {"name": "r²SCAN+U (U = 1 eV on Cr)", "program": "dft", "known_error": "On oxides and halides with a U in our tests, it missed measured formation enthalpies by 0.03 eV per atom and volumes by 1% on average. Its competing phases and elements may have used any of our builds. Put on one zero, their energies agreed within 0.13 meV per atom in nine of ten, but about one magnetic run in fifty ended in another state."}, "notes": ["A learned potential took the relaxation's first steps, and DFT finished it. No distortion of lower symmetry was looked for, except any that an order of spins or orbitals brings, so the crystal may be unstable against one.", "The hull is built from a list of measured and predicted phases of these elements, in the same method. Most of those were relaxed by a learned potential and then loosely by DFT, which in a few left the potential's cell as it was.", "The energies of the metals with a U, and of O₂, F₂ and Cl₂, each have a shift that is fitted to measured formation enthalpies.", "A label such as Li1 counts that element's sites, in the structure's order.", "The formation energy is relative to bcc Li, fcc Al, Cr's fitted energy and O₂'s fitted energy.", "The relaxed crystal is itself among the listed phases, one from the Materials Project.", "In our tests on oxides, the gap in r²SCAN with a U missed measured ones by 0.5 eV on average, and was about as often too wide as too narrow.", "r²SCAN+U can choose the wrong magnetic order, or give one to a crystal that really has none."], "structure": {"cell": {"a": 4.974, "b": 5.764, "c": 5.053, "beta": 109.14}, "sites": [["Li", "1a", 0, 0, 0], ["Li", "1b", 0, 0.5, 0], ["Li", "2j", 0.5, 0.2469, 0], ["Al", "1g", 0.5, 0, 0.5], ["Cr", "1h", 0.5, 0.5, 0.5], ["Cr", "2k", 0, 0.2475, 0.5], ["O", "2m", 0.2536, 0, 0.7217], ["O", "2n", 0.2396, 0.5, 0.7287], ["O", "4o", 0.2651, 0.241, 0.2778]], "relaxed_in": "r²SCAN+U (U = 1 eV on Cr)", "before_relaxation": {"source": "a calculated one from the Materials Project", "space_group": "P2/m", "cell": {"a": 5.059, "b": 5.859, "c": 5.142, "beta": 109.17}, "sites": [["Li", "1a", 0, 0, 0], ["Li", "1b", 0, 0.5, 0], ["Li", "2j", 0.5, 0.2474, 0], ["Al", "1g", 0.5, 0, 0.5], ["Cr", "1h", 0.5, 0.5, 0.5], ["Cr", "2k", 0, 0.2477, 0.5], ["O", "2m", 0.2542, 0, 0.7201], ["O", "2n", 0.2399, 0.5, 0.7284], ["O", "4o", 0.2657, 0.2405, 0.2789]]}}, "values": {"formation_energy_eV_per_atom": -2.566, "energy_above_hull_meV_per_atom": 2, "band_gap_eV": 3.64, "density_g_per_cm3": 4.11, "volume_Å3_per_atom": 8.55, "magnetic_order": "antiferromagnetic", "kind_of_order_is_decided_in_this_method": true, "net_moment_μB_per_formula_unit": 0.0, "dimensions_of_bonding": 3, "is_polar": false, "nearest_neighbours_Å": {"Al–O": 1.91, "Cr–O": 1.99, "Li–O": 2.09}, "neighbours": {"Li1 and Li2": "6 O at 2.09 to 2.18 Å [LiO₆ octahedron, angles 83 to 97°]", "Li3": "6 O (2 at 2.09, 2 at 2.10 and 2 at 2.13 Å) [LiO₆ octahedron, angles 83 to 96°]", "Al": "6 O (2 at 1.91 and 4 at 1.92 Å) [AlO₆ octahedron]", "Cr1 and Cr2": "6 O at 1.99 to 2.00 Å [CrO₆ octahedron, angles 83 to 97°]", "O1 and O3": "1 Al at 1.91 to 1.92 Å, 2 Cr at 1.99 to 2.00 Å and 3 Li at 2.09 to 2.18 Å", "O2": "3 Cr (2 at 1.99 and 1 at 2.00 Å) and 3 Li (1 at 2.09 and 2 at 2.13 Å)"}, "shortest_distances_of_other_pairs_Å": {"Li–Li": 2.85, "Cr–Cr": 2.85, "Al–Cr": 2.87, "Li–Al": 2.9, "Li–Cr": 2.9}, "lowest_mixture_of_other_formulas": [{"formula": "LiCrO2", "space_group": "R-3m", "share_of_atoms": 0.75, "formation_energy_eV_per_atom": -2.41, "structure_is_from": "the Materials Project"}, {"formula": "LiAlO2", "space_group": "R-3m", "share_of_atoms": 0.25, "formation_energy_eV_per_atom": -3.042, "structure_is_from": "the Materials Project"}], "energy_above_that_mixture_meV_per_atom": 2}, "notes_on_the_results": {"notes": ["Through its 6 O, Li1 shares edges with 6 Li, 2 Al and 4 Cr, and corners with 2 Al and 4 Cr. Through its 6 O, Li2 shares edges with 6 Li and 6 Cr, and corners with 4 Al and 2 Cr. Through its 6 O, Li3 shares edges with 6 Li, 2 Al and 4 Cr, and corners with 6 Cr. Through its 6 O, Al shares edges with 6 Li and 6 Cr, and corners with 6 Li. Through its 6 O, each Cr shares edges with 6 Li, 2 Al and 4 Cr, and corners with 6 Li.", "Another structure of this formula, one from the Materials Project in space group P-1, is level with the crystal, and has nearly the same volume.", "Occupations of the d shells' natural orbitals, out of 1 for each spin, with U = 1 eV on Cr: Cr1, majority 0.99, 0.98 × 2, 0.31 × 2 and minority 0.25, 0.24, 0.10 × 2, 0.09; Cr2, majority 0.99 × 3, 0.32, 0.31 and minority 0.25 × 2, 0.10 × 2, 0.09.", "Whether the band gap is direct is left open, since the calculated cell, of 32 atoms, is nearly 8 copies of a smaller one, whose bands it folds together."]}, "run_times": {"relaxation_and_ground_state": ["r²SCAN+U single point, 10 runs (16 atoms): from 11 s (60 k-points, light settings) to 27 s (60 k-points, spin-polarised, light settings) on 4 vCPUs (Intel Xeon), summing to 2.9 min.", "r²SCAN+U single point, 16 runs (spin-polarised): from 8 s (32 atoms, 30 k-points, light settings) to 40 s (16 atoms, 300 k-points) on 16 vCPUs (Intel Xeon), summing to 4.2 min.", "r²SCAN+U relaxation, 4 runs (spin-polarised): from 9 s (16 atoms, 60 k-points, 6 steps) to 34 s (32 atoms, 36 k-points, 6 steps) on 16 vCPUs, summing to 77 s.", "r²SCAN+U single point with band energies, 3 runs (32 atoms, 144 k-points, spin-polarised): from 17 s (bands at 82 k-points) to 76 s (bands at 97 k-points) on 16 vCPUs, summing to 1.9 min.", "Together these used 2.2 vCPU-hours."]}}